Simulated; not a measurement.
{"material": "NbGa₃ on InGaAs₂(001)", "family": "metallic compounds on III–V and II–VI semiconductors", "design": {"semiconductor": "InGaAs2", "face": "(001)", "contact": "NbGa3"}, "name": "NbGa₃ on InGaAs₂(001)", "semiconductor": "InGaAs2", "semiconductor_face": "(001)", "contact": "NbGa3", "contact_structure": "relaxed from COD 8107412", "contact_space_group": "I4/mmm", "spin": "none, so any magnetic order is left out", "terminating_element": null, "segregated_element": null, "method": "Periodic cells of alternating semiconductor and contact, each with two interfaces and its own orientation of the contact, which takes the strain. The learned potential PET-MAD chose each cell's endings and arrangement. Our DFT code then relaxed all but the semiconductor's middle in r²SCAN (PAW, 480 eV). A barrier joins r²SCAN's Fermi level to the bulk's HSE06 band edges through the electrostatic potential in that middle, with spin–orbit coupling in the valence edge. It and the interface energy are means of the cell's two interfaces. The interface energy is against the bulk semiconductor and the strained contact, whose strain energy is the learned potential's, at the chemical potentials given, which are in the middle of any range that is left free, and against the pure element for any added atoms. That with no reservoir has each cell at the potentials that favour it least, of those that the two crystals allow with the difference between the two mixed elements held as given. A relaxation has settled once its forces are under 0.12 eV/Å and the next step promises under 0.03 eV, or once they are under 0.35 eV/Å and two steps have gained under 0.03 eV.", "check_against_measurements": {"summary": "This method failed its comparison with measurements on such contacts. Against 47 published barriers of cleanly laid contacts on III–V crystals, nearly all pure metals and two on an antimony-covered face, it was 0.30 eV off (root mean square), and 0.19 eV too low on average. The difference between two contacts on one crystal was 0.22 eV off, which is worse than the 0.17 eV of predicting none, though the difference between two semiconductors under one metal did beat that. These compounds, the ordered alloys and interface energies are unchecked. So these values are this method's, and aren't known to be a real contact's.", "properties": {}}, "notes": ["with one cell, the barrier is that of the arrangement found, and another search could give a different one", "arsenic's chemical potential is against its layers as r²SCAN relaxed them, which lie much further apart than in grey arsenic", "every interface is clean and at 0 K; the search lets the outer 3 to 4 Å of each crystal mix, which for a reactive metal can take up most or all of the contact, as that may be only 11 Å thick", "the search is short and can miss the lowest arrangement, and the barriers have no image lowering or band bending", "the k-mesh is shifted to leave out the zone's centre, so states at a band's very edge aren't sampled; a negative barrier means that the Fermi level lies in the band, and its size is rough", "VASP supplied the band edges' small steps from the k-mesh to the true extrema, and the spin–orbit shift", "the two mixed elements' chemical potentials differ as the energies of formation of InAs and GaAs do, or as nearly as the contact allows", "InGaAs₂ is an ordered crystal, which stands for the alloy with equal parts"], "caution": "Some of these results are doubtful; see the notes after them.", "electron_barrier_eV": 0.0, "hole_barrier_eV": 0.52, "hse06_band_gap_eV": 0.52, "interface_energy_J_per_m2": 0.85, "interface_energy_with_no_reservoir_J_per_m2": 1.23, "values_are": "means over the cells", "cells_without_a_result": 0, "barrier_standard_error_eV": 0.14, "barrier_standard_error_is": "from the 0.14 eV by which such a contact's cells usually scatter", "chemical_potentials_against_the_elements_eV": {"In": -0.17, "Ga": -0.3, "As": -0.56, "Nb": -0.5}, "cells": [{"contact_face": "(001)", "contact_strains_percent": [-2.0, -2.0], "area_angstrom2": 69.0, "formula": "As34Ga58In16Nb20", "electron_barrier_eV": 0.0, "hole_barrier_eV": 0.52, "interface_energy_J_per_m2": 0.85, "rough_electron_barriers_at_the_semiconductors_upper_and_lower_faces_from_the_field_in_its_middle_eV": [-0.11, 0.11], "k_mesh": [4, 4, 1], "largest_force_eV_per_angstrom": 0.096, "relaxation_settled": true, "thickest_mixed_layer_angstrom": 0.0, "contact_atoms": 65, "contact_atoms_over_3.6_angstrom_from_the_semiconductors": 40, "structure_from_the_learned_potential": {"lattice_angstrom": [[8.308, 0.0, 0.0], [0.0, 8.308, 0.0], [3.668, -3.781, 38.048]], "species": ["Ga", "Ga", "Ga", "Ga", "Ga", "Ga", "Ga", "Ga", "Ga", "Ga", "Nb", "Nb", "Nb", "Nb", "Nb", "As", "As", "As", "As", "As", "In", "In", "In", "In", "As", "As", "As", "As", "Ga", "Ga", "Ga", "Ga", "As", "As", "As", "As", "In", "In", "In", "In", "As", "As", "As", "As", "Ga", "Ga", "Ga", "Ga", "As", "As", "As", "As", "In", "In", "In", "In", "As", "As", "As", "As", "Ga", "Ga", "Ga", "Ga", "As", "As", "As", "As", "In", "In", "In", "In", "As", "As", "Ga", "As", "As", "As", "Ga", "Ga", "Ga", "Ga", "Ga", "Nb", "Nb", "Nb", "Nb", "Nb", "Ga", "Ga", "Ga", "Ga", "Ga", "Ga", "Ga", "Ga", "Ga", "Ga", "Nb", "Nb", "Nb", "Nb", "Nb", "Ga", "Ga", "Ga", "Ga", "Ga", "Ga", "Ga", "Ga", "Ga", "Ga", "Ga", "Ga", "Ga", "Ga", "Ga", "Nb", "Nb", "Nb", "Nb", "Nb", "Ga", "Ga", "Ga", "Ga", "Ga"], "cartesian_positions_angstrom": [[2.087, 4.159, -15.365], [0.427, 7.485, -15.36], [3.747, 0.833, -15.36], [6.24, 8.314, -15.36], [1.259, 1.664, -15.36], [2.913, 6.655, -15.357], [5.41, 5.819, -15.346], [7.072, 2.499, -15.347], [4.583, 3.33, -15.347], [7.897, 4.989, -15.345], [7.919, 0.846, -13.276], [4.57, 7.466, -13.274], [2.914, 2.508, -13.254], [1.264, 5.805, -13.251], [6.242, 4.156, -13.196], [3.722, 4.974, -12.461], [0.459, 3.335, -12.459], [5.426, 1.602, -12.402], [7.064, 6.711, -12.404], [2.087, 8.314, -12.259], [2.166, 2.156, -10.368], [2.0, 6.169, -10.366], [6.238, 5.628, -10.12], [6.227, 2.686, -10.111], [0.068, 2.066, -8.728], [4.097, 6.254, -8.726], [8.324, 6.185, -8.618], [4.139, 2.133, -8.614], [-0.004, 0.0, -7.312], [8.355, 4.114, -7.271], [4.163, 0.011, -7.308], [4.115, 4.204, -7.268], [6.235, 8.308, -5.937], [6.236, 4.154, -5.939], [2.079, -0.0, -5.938], [2.08, 4.155, -5.884], [6.231, 6.231, -4.323], [6.231, 2.077, -4.323], [2.077, 6.231, -4.323], [2.077, 2.077, -4.323], [0.0, 6.231, -2.726], [8.308, 2.077, -2.726], [4.154, 6.231, -2.726], [4.154, 2.077, -2.726], [0.0, 0.0, -1.363], [8.308, 4.154, -1.363], [4.154, 0.0, -1.363], [4.154, 4.154, -1.363], [6.231, 8.308, 0.0], [6.231, 4.154, 0.0], [2.077, 0.0, 0.0], [2.077, 4.154, 0.0], [6.231, 6.231, 1.597], [6.231, 2.077, 1.597], [2.077, 6.231, 1.597], [2.077, 2.077, 1.597], [0.0, 6.231, 3.195], [8.308, 2.077, 3.195], [4.154, 6.231, 3.195], [4.154, 2.077, 3.195], [0.0, 0.0, 4.557], [8.308, 4.154, 4.557], [4.154, 0.0, 4.557], [4.154, 4.154, 4.557], [6.172, 8.393, 5.923], [6.262, 4.149, 5.967], [2.098, -0.057, 5.914], [2.09, 4.083, 5.974], [6.493, 6.308, 7.466], [2.318, 6.184, 7.59], [5.861, 2.112, 7.64], [1.685, 1.954, 7.592], [0.225, 7.048, 9.12], [7.864, 1.172, 9.189], [4.39, 3.717, 9.478], [4.697, 6.325, 9.487], [3.368, 1.212, 9.666], [1.637, 4.373, 9.706], [8.123, 3.636, 11.166], [6.591, 7.086, 11.156], [1.578, 0.321, 11.256], [5.067, 2.08, 11.464], [3.17, 5.406, 11.571], [4.119, 7.884, 11.662], [0.668, 6.177, 11.666], [2.484, 2.826, 11.736], [5.7, 4.62, 11.752], [7.491, 1.201, 11.824], [2.414, 7.035, 13.815], [7.406, 5.363, 13.828], [5.765, 0.381, 13.848], [8.244, 7.846, 13.853], [1.576, 4.519, 13.845], [4.928, 6.217, 13.855], [3.271, 1.2, 13.858], [0.791, 2.038, 13.86], [4.1, 3.707, 13.861], [6.606, 2.882, 13.86], [4.924, 2.039, 16.096], [1.608, 0.375, 16.103], [6.586, 7.024, 16.097], [3.257, 5.372, 16.083], [8.251, 3.709, 16.093], [4.1, 7.857, 16.007], [0.766, 6.2, 15.999], [5.755, 4.53, 16.02], [2.432, 2.872, 16.027], [7.422, 1.211, 16.017], [5.754, 0.376, 18.279], [2.429, 7.026, 18.28], [7.416, 5.364, 18.278], [4.093, 3.701, 18.279], [0.77, 2.039, 18.282], [3.262, 1.208, 18.283], [8.247, 7.856, 18.281], [4.922, 6.195, 18.277], [1.599, 4.534, 18.279], [6.585, 2.87, 18.279], [5.754, 4.531, 20.451], [2.432, 2.869, 20.46], [7.419, 1.209, 20.464], [4.09, 7.856, 20.463], [0.769, 6.196, 20.459], [4.926, 2.038, 20.563], [1.601, 0.378, 20.574], [6.584, 7.024, 20.561], [3.262, 5.362, 20.557], [8.248, 3.702, 20.56]]}, "structure_relaxed_in_r2scan": {"lattice_angstrom": [[8.308, 0.0, 0.0], [0.0, 8.308, 0.0], [3.673, -3.788, 38.114]], "species": ["Ga", "Ga", "Ga", "Ga", "Ga", "Ga", "Ga", "Ga", "Ga", "Ga", "Nb", "Nb", "Nb", "Nb", "Nb", "As", "As", "As", "As", "As", "In", "In", "In", "In", "As", "As", "As", "As", "Ga", "Ga", "Ga", "Ga", "As", "As", "As", "As", "In", "In", "In", "In", "As", "As", "As", "As", "Ga", "Ga", "Ga", "Ga", "As", "As", "As", "As", "In", "In", "In", "In", "As", "As", "As", "As", "Ga", "Ga", "Ga", "Ga", "As", "As", "As", "As", "In", "In", "In", "In", "As", "As", "Ga", "As", "As", "As", "Ga", "Ga", "Ga", "Ga", "Ga", "Nb", "Nb", "Nb", "Nb", "Nb", "Ga", "Ga", "Ga", "Ga", "Ga", "Ga", "Ga", "Ga", "Ga", "Ga", "Nb", "Nb", "Nb", "Nb", "Nb", "Ga", "Ga", "Ga", "Ga", "Ga", "Ga", "Ga", "Ga", "Ga", "Ga", "Ga", "Ga", "Ga", "Ga", "Ga", "Nb", "Nb", "Nb", "Nb", "Nb", "Ga", "Ga", "Ga", "Ga", "Ga"], "cartesian_positions_angstrom": [[2.088, 4.155, -15.372], [0.425, 7.48, -15.347], [3.749, 0.833, -15.346], [6.242, 8.31, -15.351], [1.258, 1.649, -15.356], [2.918, 6.665, -15.355], [5.409, 5.816, -15.352], [7.075, 2.496, -15.352], [4.589, 3.33, -15.346], [7.895, 4.982, -15.345], [7.906, 0.834, -13.288], [4.578, 7.475, -13.288], [2.903, 2.517, -13.283], [1.272, 5.798, -13.28], [6.242, 4.154, -13.236], [3.693, 4.97, -12.497], [0.488, 3.346, -12.492], [5.448, 1.638, -12.442], [7.038, 6.672, -12.44], [2.085, 8.311, -12.286], [2.17, 2.11, -10.378], [1.98, 6.193, -10.381], [6.256, 5.628, -10.131], [6.21, 2.684, -10.13], [0.06, 2.054, -8.731], [4.094, 6.254, -8.735], [8.328, 6.188, -8.6], [4.136, 2.123, -8.603], [-0.011, 0.002, -7.311], [8.358, 4.104, -7.277], [4.166, -0.002, -7.315], [4.107, 4.206, -7.278], [6.231, 8.308, -5.928], [6.232, 4.154, -5.942], [2.078, 0.0, -5.938], [2.078, 4.154, -5.88], [6.231, 6.231, -4.323], [6.231, 2.077, -4.323], [2.077, 6.231, -4.323], [2.077, 2.077, -4.323], [0.0, 6.231, -2.726], [8.308, 2.077, -2.726], [4.154, 6.231, -2.726], [4.154, 2.077, -2.726], [0.0, 0.0, -1.363], [8.308, 4.154, -1.363], [4.154, 0.0, -1.363], [4.154, 4.154, -1.363], [6.231, 8.308, 0.0], [6.231, 4.154, 0.0], [2.077, 0.0, 0.0], [2.077, 4.154, 0.0], [6.231, 6.231, 1.597], [6.231, 2.077, 1.597], [2.077, 6.231, 1.597], [2.077, 2.077, 1.597], [0.0, 6.231, 3.195], [8.308, 2.077, 3.195], [4.154, 6.231, 3.195], [4.154, 2.077, 3.195], [0.0, 0.0, 4.557], [8.308, 4.154, 4.557], [4.154, 0.0, 4.557], [4.154, 4.154, 4.557], [6.171, 8.398, 5.916], [6.254, 4.134, 5.972], [2.092, 0.035, 5.889], [2.089, 4.114, 5.986], [6.501, 6.293, 7.449], [2.333, 6.278, 7.527], [5.848, 2.101, 7.674], [1.596, 2.013, 7.618], [0.226, 7.041, 9.034], [7.846, 1.151, 9.173], [4.373, 3.695, 9.563], [4.648, 6.321, 9.407], [3.339, 1.206, 9.624], [1.635, 4.402, 9.711], [8.14, 3.619, 11.226], [6.607, 7.072, 11.214], [1.586, 0.317, 11.311], [5.066, 2.052, 11.526], [3.195, 5.4, 11.61], [4.13, 7.866, 11.595], [0.688, 6.156, 11.627], [2.498, 2.828, 11.724], [5.718, 4.6, 11.774], [7.493, 1.188, 11.83], [2.427, 7.025, 13.83], [7.427, 5.35, 13.824], [5.778, 0.364, 13.847], [8.253, 7.837, 13.854], [1.591, 4.503, 13.858], [4.944, 6.198, 13.866], [3.274, 1.191, 13.865], [0.79, 2.019, 13.858], [4.123, 3.699, 13.876], [6.628, 2.873, 13.865], [4.933, 2.023, 16.116], [1.619, 0.359, 16.105], [6.592, 7.011, 16.108], [3.263, 5.356, 16.091], [8.258, 3.695, 16.11], [4.106, 7.841, 16.044], [0.772, 6.184, 16.022], [5.762, 4.519, 16.051], [2.44, 2.858, 16.057], [7.431, 1.198, 16.042], [5.764, 0.366, 18.3], [2.439, 7.013, 18.297], [7.427, 5.357, 18.296], [4.099, 3.687, 18.298], [0.779, 2.032, 18.298], [3.271, 1.197, 18.301], [8.26, 7.846, 18.295], [4.93, 6.182, 18.297], [1.605, 4.526, 18.298], [6.594, 2.859, 18.298], [5.761, 4.522, 20.484], [2.436, 2.859, 20.485], [7.427, 1.198, 20.493], [4.099, 7.846, 20.494], [0.779, 6.185, 20.479], [4.932, 2.033, 20.603], [1.609, 0.368, 20.598], [6.593, 7.012, 20.596], [3.269, 5.349, 20.596], [8.254, 3.694, 20.599]]}}], "notes_on_the_results": {"notes": ["at electron barriers under 0.17 eV the Fermi level is inside r²SCAN's own conduction band, whose electrons may hold the barrier up", "the search could add or remove atoms at the chemical potentials given, as if from a reservoir, and the interface energy includes what that gained; had the two crystals been their only source, with pure elements left over or the alloy's proportions shifted, the same cells would give 1.23 J/m², or less if those elements reacted in turn", "along (001) this ordered alloy is a stack of pure planes, and the search tried only three of each face's four endings, so which parent compound's layer meets the contact, and a surplus of up to a plane, may come from that limit or from only a slight preference", "the calculated gap is 0.2 to 0.4 eV narrower than the measured one"]}, "run_times": ["structure search with the learned potential PET-MAD, 2 runs (119 to 128 atoms): 699 to 713 s each on 16 vCPUs (AMD EPYC).", "r²SCAN relaxation in our DFT code (128 atoms): 466 s on 16 vCPUs (Intel Xeon).", "r²SCAN single point in our DFT code (128 atoms): 1,008 s on 16 vCPUs (AMD EPYC)."]}